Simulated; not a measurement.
{"material": "amorphous Ti₁O₁.₇₁N₀.₁₉ on InAs", "family": "amorphous insulators on silicon, germanium and other cubic channels", "design": {"channel": "InAs", "host": "Ti", "guest": null, "share": 0.4, "nitrogen": 0.1}, "what": "one periodic stack of amorphous Ti₁O₁.₇₁N₀.₁₉ and InAs(001), with two interfaces", "formula": "In48Ti55As40N12O104", "method": "A stack is periodic, with two abrupt interfaces on InAs(001), and has no native oxide, interlayer, hydrogen or fixed charge. Both of the channel's faces end in In. The insulator has just enough extra anions to take the electrons of the faces' cut bonds. The insulator was melted and quenched between the faces by the learned potential PET-MAD, with every mass set to 25 u, under restraints that keep the channel whole, its back bonds free of anions, the anions apart and the film unpolarised. Then r²SCAN relaxed it for up to about eight steps at one k-point, with the channel's inner planes held, and lined up the two sides by the potentials at their atoms. The insulator's edges are medians over 6 cells of the glass alone, which PET-MAD quenched and r²SCAN relaxed. They are from PBE0 with 1/ε∞ of exact exchange, in one snapshot of PET-MAD's zero-point and 300 K vibrations. The channel's edges are HSE06's at r²SCAN's lattice, with the valence edge raised as spin–orbit coupling raises r²SCAN's. The code is our DFT code, but for the channel's lattice and spin–orbit shift and the glass's ε∞, which are VASP's.", "check_against_measurements": {"summary": "This method failed its check, against internal photoemission from one group on 12 channels and photoemission from seven groups on silicon. Between channels, a change in the insulator's conduction edge over the channel's valence edge was 0.68 eV off (root mean square), where 0.5 was allowed and predicting no change gives 0.70. A change of insulator was 0.69 eV off for electrons, against 0.64, and 0.87 for holes, against 0.92. Without silica, both were about twice as far off as predicting no change. Against internal photoemission, the conduction edges of insulators other than silica lay 0.5 eV too low on silicon, on average, and 0.5 eV too high on germanium. Barriers for holes were 0.7 eV too high on average, and Al₂O₃'s and HfO₂'s on silicon 0.9 to 2.3 eV too high. Nine of the alloy channels weren't compared, SiGe among them. The channel's gap, which the barrier for electrons subtracts, is unchecked, as are the density, the permittivity and the bonds.", "properties": {}}, "caveats": ["The potential feels no long-range field, and it sets where the ions near the interface end up, and so the interface's dipole. Melting eight pairs again in r²SCAN moved their mean barriers by up to 0.7 eV, and the standard errors leave that out.", "A stack has a gap if r²SCAN gives it over 0.3 eV at its one k-point. The others are averaged in, and the mean is unsound if they are the majority.", "By our own rule, a cell is partly crystallised if its cations' strongest Bragg peak is over half a perfect crystal's. Glassy ones have 0.15 to 0.4 of it, and some lie between.", "The hybrid's gaps of these glasses can miss those of real films by about 2 eV either way. Silica's is 9.9 eV against a measured 8.9 (Afanas'ev and Stesmans, 2000)."], "this_stack": {"electron_barrier_ev": 1.536, "hole_barrier_ev": 2.139, "r2scan_gap_at_one_k_point_ev": 1.212}, "mean_of_all_stacks": {"electron_barrier_ev": 1.742, "hole_barrier_ev": 1.933, "percent_with_a_gap": 100.0}, "partly_crystallised": false, "strongest_bragg_peak_of_the_cations": 0.213, "mean_atom_of_the_channel_faces": {"bonds_to_insulator_anions": 2.5, "bonds_to_insulator_cations": 0.25, "bonds_along_the_face": 0.0, "share_with_under_four_bonds": 0.0}, "largest_force_left_ev_angstrom": 0.049, "quench_ps": 13.8, "structure_from_learned_potential": {"lattice_angstrom": [[12.219, 0.0, 0.0], [0.0, 12.219, 0.0], [0.0, 0.0, 32.665]], "sites_fractional": [["In", 0.9657, 0.9896, 0.4645], ["In", 0.2685, 0.2437, 0.4842], ["In", 0.9718, 0.4704, 0.4625], ["In", 0.2633, 0.7667, 0.4598], ["In", 0.4979, 0.9965, 0.4665], ["In", 0.7443, 0.2626, 0.4653], ["In", 0.4923, 0.4957, 0.4688], ["In", 0.7576, 0.7897, 0.4762], ["As", 0.1294, 0.3582, 0.4275], ["As", 0.3661, 0.1238, 0.4238], ["As", 0.1173, 0.8829, 0.4207], ["As", 0.3676, 0.6167, 0.4181], ["As", 0.6212, 0.3858, 0.4196], ["As", 0.8612, 0.1287, 0.4186], ["As", 0.6248, 0.874, 0.4208], ["As", 0.8606, 0.6298, 0.4254], ["In", 0.0015, 0.2476, 0.3755], ["In", 0.2475, 0.0013, 0.3738], ["In", 0.9959, 0.7455, 0.3759], ["In", 0.2404, 0.4901, 0.375], ["In", 0.4969, 0.2478, 0.3761], ["In", 0.7464, 0.9986, 0.3725], ["In", 0.4962, 0.7439, 0.3745], ["In", 0.7508, 0.5063, 0.3736], ["As", 0.125, 0.125, 0.3273], ["As", 0.375, 0.375, 0.3273], ["As", 0.125, 0.625, 0.3273], ["As", 0.375, 0.875, 0.3273], ["As", 0.625, 0.125, 0.3273], ["As", 0.875, 0.375, 0.3273], ["As", 0.625, 0.625, 0.3273], ["As", 0.875, 0.875, 0.3273], ["In", 0.0, 0.0, 0.2805], ["In", 0.25, 0.25, 0.2805], ["In", 0.0, 0.5, 0.2805], ["In", 0.25, 0.75, 0.2805], ["In", 0.5, 0.0, 0.2805], ["In", 0.75, 0.25, 0.2805], ["In", 0.5, 0.5, 0.2805], ["In", 0.75, 0.75, 0.2805], ["As", 0.125, 0.375, 0.2338], ["As", 0.375, 0.125, 0.2338], ["As", 0.125, 0.875, 0.2338], ["As", 0.375, 0.625, 0.2338], ["As", 0.625, 0.375, 0.2338], ["As", 0.875, 0.125, 0.2338], ["As", 0.625, 0.875, 0.2338], ["As", 0.875, 0.625, 0.2338], ["In", 0.0, 0.25, 0.187], ["In", 0.25, 0.0, 0.187], ["In", 0.0, 0.75, 0.187], ["In", 0.25, 0.5, 0.187], ["In", 0.5, 0.25, 0.187], ["In", 0.75, 0.0, 0.187], ["In", 0.5, 0.75, 0.187], ["In", 0.75, 0.5, 0.187], ["As", 0.125, 0.125, 0.1403], ["As", 0.375, 0.375, 0.1403], ["As", 0.125, 0.625, 0.1403], ["As", 0.375, 0.875, 0.1403], ["As", 0.625, 0.125, 0.1403], ["As", 0.875, 0.375, 0.1403], ["As", 0.625, 0.625, 0.1403], ["As", 0.875, 0.875, 0.1403], ["In", 0.9997, 0.0024, 0.0946], ["In", 0.2504, 0.2566, 0.0907], ["In", 0.9957, 0.5052, 0.0944], ["In", 0.2475, 0.7547, 0.093], ["In", 0.494, 0.0055, 0.0911], ["In", 0.7473, 0.2495, 0.0932], ["In", 0.4932, 0.5006, 0.0914], ["In", 0.7474, 0.7519, 0.0938], ["As", 0.1209, 0.3892, 0.0458], ["As", 0.3726, 0.1338, 0.0398], ["As", 0.1256, 0.8841, 0.0467], ["As", 0.3607, 0.6259, 0.0427], ["As", 0.6206, 0.3727, 0.045], ["As", 0.8706, 0.119, 0.0489], ["As", 0.6261, 0.8787, 0.0467], ["As", 0.8745, 0.6301, 0.0473], ["In", 0.9781, 0.2654, 0.0073], ["In", 0.2285, 0.0173, 0.9953], ["In", 0.9886, 0.7701, 0.0021], ["In", 0.2023, 0.5406, 0.9953], ["In", 0.5378, 0.2225, 0.9958], ["In", 0.7774, 0.9727, 0.9988], ["In", 0.5128, 0.7368, 0.0051], ["In", 0.7541, 0.4964, 0.0025], ["O", 0.5277, 0.8751, 0.6081], ["O", 0.16, 0.7425, 0.6004], ["O", 0.5676, 0.2035, 0.7761], ["Ti", 0.7771, 0.9064, 0.8147], ["Ti", 0.8919, 0.2381, 0.6731], ["O", 0.3616, 0.1149, 0.6057], ["O", 0.3503, 0.6359, 0.644], ["Ti", 0.0882, 0.0666, 0.5471], ["O", 0.843, 0.7927, 0.7865], ["O", 0.4477, 0.0381, 0.6785], ["Ti", 0.3117, 0.0546, 0.6526], ["Ti", 0.3449, 0.6911, 0.7026], ["Ti", 0.0717, 0.613, 0.6993], ["O", 0.2703, 0.8012, 0.73], ["Ti", 0.8012, 0.0268, 0.7175], ["Ti", 0.6701, 0.304, 0.7948], ["O", 0.1561, 0.9258, 0.827], ["O", 0.2482, 0.9151, 0.654], ["Ti", 0.1244, 0.2826, 0.6759], ["O", 0.8278, 0.2309, 0.597], ["O", 0.8468, 0.9147, 0.8625], ["Ti", 0.4757, 0.7351, 0.627], ["O", 0.5564, 0.5598, 0.8891], ["O", 0.9857, 0.8834, 0.6243], ["Ti", 0.8009, 0.0874, 0.5987], ["O", 0.1315, 0.2822, 0.9077], ["N", 0.0735, 0.7601, 0.6828], ["O", 0.6568, 0.0406, 0.7038], ["O", 0.2486, 0.3139, 0.5491], ["O", 0.511, 0.7639, 0.9404], ["N", 0.3864, 0.4653, 0.592], ["O", 0.6664, 0.113, 0.981], ["O", 0.5335, 0.2692, 0.5726], ["O", 0.4143, 0.1925, 0.524], ["Ti", 0.6443, 0.3653, 0.6863], ["Ti", 0.0916, 0.6519, 0.5416], ["Ti", 0.8217, 0.8569, 0.6477], ["Ti", 0.1328, 0.4373, 0.9006], ["Ti", 0.243, 0.8442, 0.7883], ["N", 0.2451, 0.2077, 0.8033], ["O", 0.9743, 0.1256, 0.8238], ["O", 0.4577, 0.1015, 0.834], ["Ti", 0.4538, 0.1714, 0.8899], ["N", 0.8039, 0.2443, 0.8088], ["Ti", 0.2296, 0.5667, 0.8249], ["O", 0.6289, 0.907, 0.8241], ["O", 0.2294, 0.475, 0.9374], ["O", 0.1568, 0.9953, 0.9356], ["Ti", 0.3605, 0.0623, 0.554], ["O", 0.5429, 0.2267, 0.9297], ["O", 0.2255, 0.0025, 0.7567], ["O", 0.3773, 0.389, 0.4944], ["O", 0.5633, 0.5648, 0.7997], ["O", 0.1431, 0.0455, 0.6063], ["Ti", 0.5236, 0.1235, 0.7265], ["Ti", 0.1214, 0.0754, 0.8143], ["Ti", 0.1459, 0.3407, 0.7873], ["N", 0.8526, 0.0625, 0.6552], ["O", 0.5663, 0.4982, 0.6951], ["O", 0.0684, 0.8527, 0.7568], ["O", 0.5141, 0.9974, 0.7585], ["N", 0.1601, 0.1004, 0.8674], ["Ti", 0.305, 0.4522, 0.7272], ["Ti", 0.8563, 0.1928, 0.8662], ["O", 0.9482, 0.1295, 0.9076], ["O", 0.753, 0.5288, 0.9321], ["O", 0.0642, 0.9996, 0.69], ["O", 0.9673, 0.7307, 0.5683], ["O", 0.3855, 0.1741, 0.7444], ["O", 0.2049, 0.3269, 0.7283], ["O", 0.7825, 0.3363, 0.6703], ["O", 0.8755, 0.3537, 0.494], ["N", 0.8691, 0.3711, 0.9768], ["Ti", 0.0106, 0.7188, 0.6274], ["Ti", 0.1433, 0.8788, 0.706], ["O", 0.1693, 0.3645, 0.6354], ["O", 0.0205, 0.1145, 0.5034], ["Ti", 0.4867, 0.7584, 0.5234], ["O", 0.6786, 0.852, 0.6641], ["O", 0.5587, 0.6205, 0.626], ["N", 0.4195, 0.391, 0.7684], ["O", 0.7206, 0.9539, 0.9315], ["O", 0.0059, 0.4982, 0.9196], ["O", 0.9945, 0.3347, 0.6952], ["O", 0.3379, 0.8966, 0.8887], ["Ti", 0.148, 0.3901, 0.5796], ["O", 0.6612, 0.3935, 0.7487], ["O", 0.6037, 0.1528, 0.4776], ["Ti", 0.9247, 0.8789, 0.5587], ["Ti", 0.8628, 0.3358, 0.5523], ["O", 0.3937, 0.2903, 0.8539], ["Ti", 0.5809, 0.9609, 0.6574], ["O", 0.6434, 0.044, 0.6196], ["Ti", 0.0094, 0.0346, 0.6408], ["O", 0.3723, 0.4267, 0.6799], ["O", 0.7175, 0.7424, 0.907], ["O", 0.6297, 0.8201, 0.5298], ["O", 0.8626, 0.8831, 0.7067], ["Ti", 0.9282, 0.2139, 0.7791], ["O", 0.3076, 0.9189, 0.5687], ["O", 0.571, 0.2417, 0.694], ["O", 0.5147, 0.0238, 0.9096], ["O", 0.363, 0.5371, 0.8428], ["O", 0.2194, 0.5785, 0.7056], ["O", 0.5929, 0.4006, 0.6286], ["N", 0.173, 0.5378, 0.5699], ["O", 0.4078, 0.7045, 0.5702], ["O", 0.1943, 0.7167, 0.5127], ["Ti", 0.5826, 0.1608, 0.5319], ["Ti", 0.2407, 0.2383, 0.8651], ["O", 0.1385, 0.7955, 0.8965], ["O", 0.0983, 0.664, 0.9682], ["O", 0.9345, 0.7213, 0.9047], ["O", 0.2295, 0.0962, 0.5253], ["Ti", 0.4959, 0.967, 0.8103], ["N", 0.8796, 0.8815, 0.5048], ["O", 0.4078, 0.5921, 0.7361], ["O", 0.5261, 0.647, 0.4953], ["O", 0.0007, 0.3464, 0.788], ["Ti", 0.5082, 0.4953, 0.8442], ["O", 0.0849, 0.1674, 0.7599], ["Ti", 0.6529, 0.08, 0.9258], ["O", 0.1817, 0.3814, 0.8447], ["O", 0.2242, 0.7049, 0.8051], ["O", 0.7818, 0.4447, 0.5708], ["Ti", 0.0858, 0.1364, 0.9239], ["O", 0.0109, 0.3483, 0.5645], ["O", 0.1985, 0.4842, 0.7775], ["O", 0.7251, 0.1421, 0.8821], ["O", 0.7062, 0.2788, 0.532], ["O", 0.6237, 0.6154, 0.9842], ["O", 0.3772, 0.8723, 0.8053], ["O", 0.9391, 0.0472, 0.577], ["O", 0.8602, 0.7205, 0.6431], ["Ti", 0.4748, 0.4914, 0.6421], ["Ti", 0.6367, 0.636, 0.9275], ["Ti", 0.9378, 0.7844, 0.7447], ["O", 0.0283, 0.5794, 0.648], ["Ti", 0.4099, 0.3512, 0.5485], ["O", 0.0953, 0.158, 0.9795], ["O", 0.0268, 0.1913, 0.6457], ["O", 0.5913, 0.3645, 0.8355], ["Ti", 0.3058, 0.5935, 0.5898], ["Ti", 0.4185, 0.2499, 0.797], ["O", 0.5465, 0.4483, 0.5349], ["Ti", 0.1885, 0.8902, 0.5965], ["Ti", 0.2327, 0.1436, 0.7438], ["O", 0.0149, 0.5711, 0.5087], ["Ti", 0.8304, 0.8393, 0.9138], ["O", 0.8638, 0.329, 0.8852], ["O", 0.7055, 0.0674, 0.5493], ["Ti", 0.195, 0.9281, 0.8861], ["O", 0.8042, 0.0097, 0.7731], ["O", 0.1355, 0.5789, 0.8692], ["O", 0.4059, 0.8406, 0.4867], ["O", 0.4552, 0.7779, 0.681], ["Ti", 0.6383, 0.3855, 0.5697], ["N", 0.8859, 0.8668, 0.9674], ["O", 0.3706, 0.9244, 0.9741], ["O", 0.8657, 0.1721, 0.7252], ["O", 0.7873, 0.899, 0.5902], ["Ti", 0.5285, 0.4925, 0.7526], ["Ti", 0.6234, 0.9422, 0.5664], ["O", 0.9653, 0.6389, 0.7382], ["Ti", 0.8674, 0.4313, 0.9267], ["O", 0.323, 0.1692, 0.9103], ["Ti", 0.0656, 0.6716, 0.9113], ["Ti", 0.4408, 0.8949, 0.9292], ["N", 0.5069, 0.0102, 0.5364], ["O", 0.0849, 0.9163, 0.5475], ["O", 0.2309, 0.1521, 0.6834]]}, "structure_after_r2scan": {"lattice_angstrom": [[12.219, 0.0, 0.0], [0.0, 12.219, 0.0], [0.0, 0.0, 32.665]], "sites_fractional": [["In", 0.9697, 0.9822, 0.4637], ["In", 0.2753, 0.2412, 0.4833], ["In", 0.9782, 0.47, 0.4612], ["In", 0.2739, 0.7551, 0.466], ["In", 0.5044, 0.9979, 0.4661], ["In", 0.7553, 0.2607, 0.4663], ["In", 0.5061, 0.4963, 0.4676], ["In", 0.7599, 0.7837, 0.4762], ["As", 0.1339, 0.3549, 0.4271], ["As", 0.3694, 0.1221, 0.4236], ["As", 0.1255, 0.8711, 0.4247], ["As", 0.3723, 0.6129, 0.4189], ["As", 0.6296, 0.3799, 0.4195], ["As", 0.8668, 0.1246, 0.419], ["As", 0.6297, 0.873, 0.4208], ["As", 0.8612, 0.6268, 0.426], ["In", 0.003, 0.2478, 0.3756], ["In", 0.2462, 0.9979, 0.3751], ["In", 0.9972, 0.7443, 0.3769], ["In", 0.2409, 0.4903, 0.3753], ["In", 0.498, 0.2477, 0.3762], ["In", 0.7471, 0.9992, 0.3725], ["In", 0.497, 0.7448, 0.3751], ["In", 0.7512, 0.5058, 0.3734], ["As", 0.125, 0.125, 0.3273], ["As", 0.375, 0.375, 0.3273], ["As", 0.125, 0.625, 0.3273], ["As", 0.375, 0.875, 0.3273], ["As", 0.625, 0.125, 0.3273], ["As", 0.875, 0.375, 0.3273], ["As", 0.625, 0.625, 0.3273], ["As", 0.875, 0.875, 0.3273], ["In", 0.0, 0.0, 0.2805], ["In", 0.25, 0.25, 0.2805], ["In", 0.0, 0.5, 0.2805], ["In", 0.25, 0.75, 0.2805], ["In", 0.5, 0.0, 0.2805], ["In", 0.75, 0.25, 0.2805], ["In", 0.5, 0.5, 0.2805], ["In", 0.75, 0.75, 0.2805], ["As", 0.125, 0.375, 0.2338], ["As", 0.375, 0.125, 0.2338], ["As", 0.125, 0.875, 0.2338], ["As", 0.375, 0.625, 0.2338], ["As", 0.625, 0.375, 0.2338], ["As", 0.875, 0.125, 0.2338], ["As", 0.625, 0.875, 0.2338], ["As", 0.875, 0.625, 0.2338], ["In", 0.0, 0.25, 0.187], ["In", 0.25, 0.0, 0.187], ["In", 0.0, 0.75, 0.187], ["In", 0.25, 0.5, 0.187], ["In", 0.5, 0.25, 0.187], ["In", 0.75, 0.0, 0.187], ["In", 0.5, 0.75, 0.187], ["In", 0.75, 0.5, 0.187], ["As", 0.125, 0.125, 0.1403], ["As", 0.375, 0.375, 0.1403], ["As", 0.125, 0.625, 0.1403], ["As", 0.375, 0.875, 0.1403], ["As", 0.625, 0.125, 0.1403], ["As", 0.875, 0.375, 0.1403], ["As", 0.625, 0.625, 0.1403], ["As", 0.875, 0.875, 0.1403], ["In", 0.0025, 0.0001, 0.094], ["In", 0.2527, 0.2542, 0.0903], ["In", 0.9991, 0.5022, 0.094], ["In", 0.2511, 0.7514, 0.0929], ["In", 0.4968, 0.0034, 0.0906], ["In", 0.7486, 0.2483, 0.0928], ["In", 0.4963, 0.4982, 0.0911], ["In", 0.7499, 0.75, 0.0933], ["As", 0.1256, 0.3877, 0.0451], ["As", 0.3783, 0.1332, 0.0397], ["As", 0.1321, 0.8827, 0.0468], ["As", 0.3668, 0.6244, 0.0423], ["As", 0.6247, 0.3722, 0.0439], ["As", 0.8747, 0.1194, 0.0484], ["As", 0.6319, 0.879, 0.046], ["As", 0.8789, 0.6281, 0.0471], ["In", 0.984, 0.2633, 0.0059], ["In", 0.2382, 0.0139, 0.9953], ["In", 0.9974, 0.7657, 0.0024], ["In", 0.2091, 0.5393, 0.995], ["In", 0.543, 0.2206, 0.9946], ["In", 0.7855, 0.9718, 0.9982], ["In", 0.5212, 0.7338, 0.0049], ["In", 0.7617, 0.494, 0.0014], ["O", 0.5417, 0.8745, 0.6094], ["O", 0.1754, 0.7375, 0.5996], ["O", 0.577, 0.2029, 0.7755], ["Ti", 0.8062, 0.9176, 0.8137], ["Ti", 0.902, 0.242, 0.668], ["O", 0.3715, 0.1094, 0.6059], ["O", 0.3599, 0.631, 0.6386], ["Ti", 0.0977, 0.0553, 0.5446], ["O", 0.8605, 0.7967, 0.7878], ["O", 0.4636, 0.0331, 0.6789], ["Ti", 0.3279, 0.0484, 0.6532], ["Ti", 0.3522, 0.68, 0.6992], ["Ti", 0.0807, 0.607, 0.6983], ["O", 0.2826, 0.7837, 0.7297], ["Ti", 0.82, 0.0264, 0.7135], ["Ti", 0.6794, 0.3046, 0.7935], ["O", 0.1806, 0.9289, 0.8241], ["O", 0.2652, 0.9105, 0.6522], ["Ti", 0.1356, 0.2765, 0.674], ["O", 0.8458, 0.2252, 0.6003], ["O", 0.8703, 0.9185, 0.8626], ["Ti", 0.4887, 0.7297, 0.6253], ["O", 0.5728, 0.567, 0.8869], ["O", 0.9986, 0.8739, 0.6224], ["Ti", 0.8138, 0.0807, 0.5976], ["O", 0.1473, 0.28, 0.9095], ["N", 0.0916, 0.7516, 0.6805], ["O", 0.6743, 0.0414, 0.7039], ["O", 0.2568, 0.3148, 0.5456], ["O", 0.5221, 0.7631, 0.9403], ["N", 0.39, 0.4701, 0.5867], ["O", 0.6716, 0.1116, 0.981], ["O", 0.5411, 0.2695, 0.5706], ["O", 0.4218, 0.189, 0.5236], ["Ti", 0.6482, 0.3634, 0.6837], ["Ti", 0.1085, 0.6475, 0.5402], ["Ti", 0.8348, 0.8504, 0.647], ["Ti", 0.148, 0.4351, 0.9009], ["Ti", 0.2685, 0.8421, 0.7867], ["N", 0.2432, 0.1982, 0.8023], ["O", 0.9787, 0.1202, 0.827], ["O", 0.4749, 0.0928, 0.8333], ["Ti", 0.4633, 0.1649, 0.8884], ["N", 0.8133, 0.2412, 0.8068], ["Ti", 0.2442, 0.5657, 0.8242], ["O", 0.659, 0.9165, 0.823], ["O", 0.2441, 0.4745, 0.9377], ["O", 0.1672, 0.9929, 0.936], ["Ti", 0.3692, 0.0603, 0.5534], ["O", 0.5489, 0.2236, 0.9286], ["O", 0.2548, 0.9816, 0.7467], ["O", 0.3898, 0.3865, 0.492], ["O", 0.5735, 0.5658, 0.7962], ["O", 0.1515, 0.037, 0.6035], ["Ti", 0.5339, 0.1196, 0.7257], ["Ti", 0.1255, 0.0723, 0.816], ["Ti", 0.1585, 0.338, 0.7877], ["N", 0.8644, 0.0488, 0.6532], ["O", 0.5713, 0.495, 0.6931], ["O", 0.0821, 0.8479, 0.7552], ["O", 0.5349, 0.9937, 0.7579], ["N", 0.1645, 0.0974, 0.8693], ["Ti", 0.3118, 0.4439, 0.7246], ["Ti", 0.8693, 0.1962, 0.8667], ["O", 0.9564, 0.1369, 0.9104], ["O", 0.7662, 0.5327, 0.9317], ["O", 0.0767, 0.9866, 0.6871], ["O", 0.9816, 0.72, 0.5667], ["O", 0.3931, 0.1625, 0.7458], ["O", 0.2099, 0.3186, 0.7282], ["O", 0.7876, 0.336, 0.6691], ["O", 0.8845, 0.3563, 0.4956], ["N", 0.8765, 0.3705, 0.9749], ["Ti", 0.0231, 0.7091, 0.6258], ["Ti", 0.1591, 0.872, 0.7058], ["O", 0.1874, 0.3531, 0.6334], ["O", 0.0264, 0.1068, 0.5023], ["Ti", 0.5019, 0.7568, 0.521], ["O", 0.6924, 0.8481, 0.665], ["O", 0.5693, 0.6138, 0.6248], ["N", 0.429, 0.3826, 0.7661], ["O", 0.7401, 0.9596, 0.9307], ["O", 0.0221, 0.4962, 0.9209], ["O", 0.0043, 0.3377, 0.6886], ["O", 0.3478, 0.8953, 0.8892], ["Ti", 0.1581, 0.3851, 0.5789], ["O", 0.668, 0.3905, 0.7468], ["O", 0.6118, 0.1537, 0.4777], ["Ti", 0.9343, 0.8692, 0.5578], ["Ti", 0.8725, 0.3317, 0.5534], ["O", 0.3994, 0.2779, 0.8517], ["Ti", 0.5975, 0.9581, 0.6573], ["O", 0.6581, 0.042, 0.6193], ["Ti", 0.0223, 0.0265, 0.6387], ["O", 0.3795, 0.4205, 0.6771], ["O", 0.7291, 0.7486, 0.9076], ["O", 0.6409, 0.8215, 0.5296], ["O", 0.8758, 0.8774, 0.7059], ["Ti", 0.9295, 0.1871, 0.7777], ["O", 0.3186, 0.915, 0.5665], ["O", 0.5757, 0.2393, 0.6936], ["O", 0.5297, 0.0194, 0.9091], ["O", 0.3767, 0.528, 0.8422], ["O", 0.2272, 0.5649, 0.7023], ["O", 0.5948, 0.3971, 0.6267], ["N", 0.1685, 0.5355, 0.5729], ["O", 0.4312, 0.7068, 0.5688], ["O", 0.2491, 0.6847, 0.5239], ["Ti", 0.5907, 0.1588, 0.5316], ["Ti", 0.2487, 0.2316, 0.8646], ["O", 0.1466, 0.7959, 0.8945], ["O", 0.1094, 0.6649, 0.9673], ["O", 0.9449, 0.7176, 0.9053], ["O", 0.2377, 0.0921, 0.5241], ["Ti", 0.5198, 0.9633, 0.8097], ["N", 0.886, 0.8733, 0.5047], ["O", 0.4119, 0.5817, 0.7345], ["O", 0.549, 0.6484, 0.492], ["O", 0.0176, 0.3182, 0.783], ["Ti", 0.5246, 0.5002, 0.8421], ["O", 0.0895, 0.1209, 0.7585], ["Ti", 0.6651, 0.082, 0.9254], ["O", 0.1898, 0.3749, 0.845], ["O", 0.2439, 0.7049, 0.8063], ["O", 0.7933, 0.4394, 0.573], ["Ti", 0.0959, 0.1362, 0.9254], ["O", 0.021, 0.3431, 0.5652], ["O", 0.2102, 0.4832, 0.7775], ["O", 0.7365, 0.1492, 0.8824], ["O", 0.7197, 0.2736, 0.5339], ["O", 0.6324, 0.614, 0.9834], ["O", 0.402, 0.8662, 0.8049], ["O", 0.9501, 0.0377, 0.5753], ["O", 0.8735, 0.7143, 0.6421], ["Ti", 0.4747, 0.4894, 0.638], ["Ti", 0.6495, 0.6395, 0.927], ["Ti", 0.9503, 0.7822, 0.7444], ["O", 0.0345, 0.5713, 0.648], ["Ti", 0.418, 0.3517, 0.5455], ["O", 0.1053, 0.1542, 0.9811], ["O", 0.0408, 0.1817, 0.6456], ["O", 0.5997, 0.3658, 0.8342], ["Ti", 0.3099, 0.6021, 0.582], ["Ti", 0.4292, 0.2454, 0.7945], ["O", 0.5606, 0.449, 0.5333], ["Ti", 0.202, 0.8849, 0.5952], ["Ti", 0.2369, 0.1257, 0.7424], ["O", 0.0497, 0.5837, 0.4985], ["Ti", 0.846, 0.8403, 0.9136], ["O", 0.8803, 0.3355, 0.8826], ["O", 0.7159, 0.0647, 0.5493], ["Ti", 0.2058, 0.9278, 0.8857], ["O", 0.8445, 0.0217, 0.7715], ["O", 0.1501, 0.576, 0.8688], ["O", 0.4166, 0.8403, 0.4864], ["O", 0.464, 0.7655, 0.68], ["Ti", 0.6473, 0.3841, 0.569], ["N", 0.8957, 0.8642, 0.968], ["O", 0.3824, 0.9241, 0.974], ["O", 0.8791, 0.1724, 0.7196], ["O", 0.7987, 0.8916, 0.5896], ["Ti", 0.5364, 0.4887, 0.7501], ["Ti", 0.6333, 0.9414, 0.5667], ["O", 0.9756, 0.6373, 0.7376], ["Ti", 0.8799, 0.4347, 0.9253], ["O", 0.3329, 0.1592, 0.9092], ["Ti", 0.0778, 0.6702, 0.9105], ["Ti", 0.4522, 0.8938, 0.9291], ["N", 0.5162, 0.0088, 0.5368], ["O", 0.0966, 0.9043, 0.5448], ["O", 0.2417, 0.1452, 0.6829]]}, "definitions": "The barrier for holes is the channel's valence edge less the insulator's, and that for electrons is the insulator's conduction edge less the channel's. By our own rule, the glass's valence edge passes over one filled level for every 20 anions, which in oxides usually puts it 0.2 to 0.7 eV under the highest, and with nitrogen can put it further. Its conduction edge passes over up to as many empty levels that are spread over fewer than ten atoms.", "run_times": ["r²SCAN and HSE06 on the channel's crystal in our DFT code (8 atoms): 52 s on 16 vCPUs (AMD EPYC).", "melt, quench and vibrations of the glass with PET-MAD, 6 runs (105 atoms): 2,280 to 2,873 s each on 4 vCPUs (AMD EPYC).", "r²SCAN relaxation of the glass in our DFT code, 6 runs (105 atoms): 161 to 489 s each on 16 vCPUs (AMD EPYC).", "levels of the glass in our DFT code, once with HSE06 and twice with dielectric-dependent PBE0, 6 runs (105 atoms): 326 to 529 s each on 16 vCPUs (AMD EPYC, Intel Xeon).", "melt and quench of the insulator on the channel with PET-MAD, 10 runs (259 atoms): 923 to 1,930 s each on 16 vCPUs (AMD EPYC).", "r²SCAN relaxation of the stack in our DFT code, 10 runs (259 atoms): 457 to 975 s each on 16 vCPUs (Intel Xeon)."]}